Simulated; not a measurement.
{"material": "amorphous Be₀.₆Hf₀.₄O₁.₄ on Ge", "family": "amorphous insulators on silicon, germanium and other cubic channels", "design": {"channel": "Ge", "host": "Be", "guest": "Hf", "share": 0.4, "nitrogen": 0}, "what": "one cell of amorphous Be₀.₆Hf₀.₄O₁.₄", "formula": "Be30Hf20O70", "method": "Quenched from the melt with the learned potential PET-MAD, which also gave the vibrations, and relaxed with its cell in r²SCAN (our DFT code). The gap with vibrations is from one snapshot, so its difference from the gap at rest is noisy. A gap is at Γ. It passes over one filled level for every 20 anions, and up to as many empty ones that are spread over fewer than ten atoms. The optical permittivity is from r²SCAN in VASP.", "check_against_measurements": {"summary": "This method failed its check, against internal photoemission from one group on 12 channels and photoemission from seven groups on silicon. Between channels, a change in the insulator's conduction edge over the channel's valence edge was 0.68 eV off (root mean square), where 0.5 was allowed and predicting no change gives 0.70. A change of insulator was 0.69 eV off for electrons, against 0.64, and 0.87 for holes, against 0.92. Without silica, both were about twice as far off as predicting no change. Against internal photoemission, the conduction edges of insulators other than silica lay 0.5 eV too low on silicon, on average, and 0.5 eV too high on germanium. Barriers for holes were 0.7 eV too high on average, and Al₂O₃'s and HfO₂'s on silicon 0.9 to 2.3 eV too high. Nine of the alloy channels weren't compared, SiGe among them. The channel's gap, which the barrier for electrons subtracts, is unchecked, as are the density, the permittivity and the bonds.", "properties": {}}, "caveats": ["By our own rule, a cell is partly crystallised if its cations' strongest Bragg peak is over half a perfect crystal's. Glassy ones have 0.15 to 0.4 of it, and some lie between.", "The hybrid's gaps of these glasses can miss those of real films by about 2 eV either way. Silica's is 9.9 eV against a measured 8.9 (Afanas'ev and Stesmans, 2000)."], "quench_ps": 14.7, "partly_crystallised": false, "density_g_cm3": 6.191, "optical_permittivity_zz": 3.419, "gap_ev": {"r2scan": 4.612, "hse06": 5.713, "dielectric_dependent_pbe0": 6.871, "dielectric_dependent_pbe0_with_vibrations": 6.53}, "cations": {"Be": {"anions_around": 3.333, "median_bond_angstrom": 1.569}, "Hf": {"anions_around": 6.45, "median_bond_angstrom": 2.116}}, "largest_force_left_ev_angstrom": 0.055, "structure_from_learned_potential": {"lattice_angstrom": [[11.034, 0.0, 0.0], [0.0, 11.034, 0.0], [0.0, 0.0, 11.034]], "sites_fractional": [["Be", 0.714, 0.1481, 0.8073], ["O", 0.4086, 0.7985, 0.5296], ["Be", 0.7613, 0.6144, 0.1519], ["O", 0.3114, 0.9708, 0.8441], ["O", 0.2446, 0.8059, 0.7086], ["O", 0.1716, 0.6225, 0.1352], ["O", 0.7907, 0.1993, 0.0533], ["Be", 0.5536, 0.9697, 0.886], ["O", 0.2583, 0.3051, 0.7667], ["Be", 0.1687, 0.7318, 0.0491], ["O", 0.0937, 0.2692, 0.2052], ["Hf", 0.1768, 0.159, 0.0824], ["O", 0.7515, 0.4015, 0.9358], ["O", 0.463, 0.6594, 0.7054], ["Hf", 0.1909, 0.2722, 0.3645], ["O", 0.7783, 0.3126, 0.5307], ["O", 0.6436, 0.2302, 0.7281], ["O", 0.2321, 0.3739, 0.0487], ["O", 0.3319, 0.47, 0.5723], ["O", 0.2428, 0.833, 0.2804], ["O", 0.6084, 0.1398, 0.4282], ["O", 0.4721, 0.4609, 0.3796], ["O", 0.2742, 0.7579, 0.9609], ["O", 0.8591, 0.1525, 0.8057], ["O", 0.4207, 0.1325, 0.6897], ["Be", 0.6737, 0.341, 0.647], ["Hf", 0.9065, 0.2169, 0.2166], ["O", 0.0929, 0.8365, 0.1022], ["Be", 0.2057, 0.8974, 0.1627], ["Be", 0.7769, 0.9628, 0.2257], ["Hf", 0.6016, 0.7766, 0.6553], ["Hf", 0.1025, 0.4534, 0.1529], ["Hf", 0.9089, 0.9778, 0.7442], ["O", 0.6626, 0.0571, 0.8976], ["Hf", 0.3985, 0.9612, 0.6416], ["O", 0.8627, 0.0657, 0.5759], ["Be", 0.4211, 0.3805, 0.5081], ["Be", 0.7696, 0.8086, 0.8245], ["O", 0.5417, 0.3311, 0.5691], ["O", 0.583, 0.9372, 0.5512], ["O", 0.3151, 0.6424, 0.3902], ["Be", 0.2745, 0.8354, 0.8437], ["Be", 0.5716, 0.5601, 0.392], ["O", 0.8191, 0.6561, 0.0303], ["Hf", 0.1397, 0.6791, 0.3216], ["O", 0.8036, 0.6614, 0.2876], ["O", 0.3481, 0.0192, 0.454], ["O", 0.7579, 0.8836, 0.7084], ["Be", 0.3533, 0.0083, 0.9789], ["O", 0.3191, 0.1599, 0.9516], ["Be", 0.5329, 0.6186, 0.0945], ["O", 0.8274, 0.0792, 0.308], ["O", 0.6856, 0.698, 0.8116], ["O", 0.0834, 0.2036, 0.9208], ["Be", 0.7059, 0.7328, 0.3885], ["Be", 0.0323, 0.7881, 0.5122], ["Be", 0.2225, 0.0599, 0.5028], ["Hf", 0.3032, 0.6563, 0.5968], ["Be", 0.9952, 0.9328, 0.1217], ["Be", 0.3942, 0.7204, 0.024], ["O", 0.5421, 0.2608, 0.2389], ["O", 0.2855, 0.1707, 0.2422], ["Be", 0.8746, 0.7947, 0.2902], ["Be", 0.8396, 0.6539, 0.5883], ["Be", 0.5215, 0.221, 0.6619], ["O", 0.8971, 0.5483, 0.5074], ["O", 0.994, 0.7886, 0.374], ["O", 0.8746, 0.8662, 0.1582], ["O", 0.9564, 0.4474, 0.8242], ["O", 0.3566, 0.2651, 0.4408], ["O", 0.2583, 0.9957, 0.0861], ["O", 0.1949, 0.5522, 0.7239], ["O", 0.9726, 0.2981, 0.3732], ["O", 0.4829, 0.6291, 0.9632], ["O", 0.2213, 0.4483, 0.3102], ["O", 0.2162, 0.0215, 0.6345], ["O", 0.0148, 0.0703, 0.1309], ["O", 0.5189, 0.896, 0.7705], ["Hf", 0.6606, 0.3515, 0.0936], ["Be", 0.341, 0.5076, 0.3576], ["O", 0.5694, 0.6962, 0.3682], ["Hf", 0.3598, 0.3417, 0.9288], ["Hf", 0.9187, 0.2931, 0.919], ["Hf", 0.2161, 0.129, 0.794], ["O", 0.4464, 0.7162, 0.1592], ["O", 0.0795, 0.9924, 0.801], ["Hf", 0.7921, 0.55, 0.8373], ["Hf", 0.7252, 0.0089, 0.4683], ["O", 0.4828, 0.9596, 0.2558], ["O", 0.8657, 0.863, 0.908], ["O", 0.4027, 0.4672, 0.8094], ["O", 0.0147, 0.8727, 0.6189], ["O", 0.0414, 0.3444, 0.618], ["O", 0.6857, 0.4955, 0.432], ["O", 0.6801, 0.9962, 0.129], ["O", 0.0074, 0.5499, 0.2858], ["O", 0.1215, 0.6725, 0.5195], ["Be", 0.4604, 0.5903, 0.8293], ["Be", 0.7771, 0.4641, 0.5357], ["O", 0.9525, 0.3768, 0.0791], ["O", 0.4815, 0.9548, 0.0059], ["Hf", 0.9461, 0.2275, 0.5291], ["O", 0.1156, 0.1401, 0.4667], ["Be", 0.8941, 0.573, 0.3621], ["O", 0.5173, 0.3164, 0.0017], ["Be", 0.1358, 0.9077, 0.6883], ["Be", 0.8556, 0.7913, 0.0297], ["Hf", 0.4408, 0.1277, 0.331], ["Be", 0.5459, 0.9629, 0.1279], ["O", 0.6401, 0.5353, 0.1391], ["O", 0.7507, 0.8706, 0.3468], ["O", 0.735, 0.7219, 0.5325], ["O", 0.7635, 0.3323, 0.2543], ["O", 0.9048, 0.6456, 0.7131], ["Be", 0.7158, 0.0789, 0.0243], ["Hf", 0.0331, 0.5173, 0.6654], ["O", 0.7307, 0.4721, 0.6808], ["Hf", 0.6336, 0.3237, 0.3876], ["Be", 0.2957, 0.4371, 0.7121], ["Hf", 0.4211, 0.8012, 0.334]]}, "structure_after_r2scan": {"lattice_angstrom": [[11.124, 0.009, 0.267], [0.009, 11.244, -0.029], [0.267, -0.029, 10.643]], "sites_fractional": [["Be", 0.7278, 0.1625, 0.7926], ["O", 0.3939, 0.8095, 0.538], ["Be", 0.7631, 0.6096, 0.1493], ["O", 0.3046, 0.9702, 0.8508], ["O", 0.2178, 0.7951, 0.729], ["O", 0.1683, 0.6175, 0.1303], ["O", 0.7919, 0.1908, 0.0378], ["Be", 0.5656, 0.9847, 0.873], ["O", 0.2468, 0.2984, 0.759], ["Be", 0.1763, 0.7304, 0.0504], ["O", 0.084, 0.2789, 0.2454], ["Hf", 0.1803, 0.1663, 0.1068], ["O", 0.7636, 0.4034, 0.9399], ["O", 0.4569, 0.6589, 0.7071], ["Hf", 0.1944, 0.2953, 0.4044], ["O", 0.7766, 0.3278, 0.5488], ["O", 0.6408, 0.2475, 0.744], ["O", 0.2348, 0.3625, 0.0584], ["O", 0.3211, 0.4718, 0.5577], ["O", 0.2505, 0.8217, 0.2772], ["O", 0.6026, 0.1481, 0.4368], ["O", 0.476, 0.4617, 0.3823], ["O", 0.2905, 0.7574, 0.9675], ["O", 0.8728, 0.1756, 0.7699], ["O", 0.4323, 0.1378, 0.695], ["Be", 0.6676, 0.3579, 0.6597], ["Hf", 0.9004, 0.2058, 0.2134], ["O", 0.1078, 0.8428, 0.0948], ["Be", 0.2159, 0.8966, 0.1635], ["Be", 0.7738, 0.9436, 0.2065], ["Hf", 0.5991, 0.7765, 0.6553], ["Hf", 0.1016, 0.4463, 0.1615], ["Hf", 0.8996, 0.974, 0.736], ["O", 0.6916, 0.0517, 0.8685], ["Hf", 0.4099, 0.9751, 0.6369], ["O", 0.8482, 0.0606, 0.5698], ["Be", 0.4261, 0.383, 0.5127], ["Be", 0.7697, 0.8026, 0.8184], ["O", 0.5414, 0.3423, 0.58], ["O", 0.5822, 0.9299, 0.5355], ["O", 0.3203, 0.6482, 0.402], ["Be", 0.273, 0.8369, 0.8519], ["Be", 0.573, 0.5599, 0.3902], ["O", 0.8239, 0.6536, 0.0231], ["Hf", 0.1505, 0.6659, 0.3227], ["O", 0.8061, 0.6586, 0.2824], ["O", 0.3468, 0.027, 0.4511], ["O", 0.7564, 0.8741, 0.6993], ["Be", 0.3543, 0.0197, 0.9808], ["O", 0.3127, 0.1614, 0.9532], ["Be", 0.5372, 0.61, 0.0944], ["O", 0.7978, 0.0653, 0.2749], ["O", 0.6811, 0.6987, 0.8169], ["O", 0.0797, 0.2005, 0.9325], ["Be", 0.7052, 0.7319, 0.3868], ["Be", 0.031, 0.7866, 0.5093], ["Be", 0.2202, 0.0621, 0.5102], ["Hf", 0.2972, 0.666, 0.6104], ["Be", 0.0067, 0.9319, 0.1222], ["Be", 0.4011, 0.7061, 0.0257], ["O", 0.5463, 0.2633, 0.2375], ["O", 0.2845, 0.1906, 0.2573], ["Be", 0.8802, 0.7894, 0.2864], ["Be", 0.8347, 0.6546, 0.592], ["Be", 0.5272, 0.2302, 0.6685], ["O", 0.8894, 0.551, 0.5082], ["O", 0.998, 0.7785, 0.3685], ["O", 0.8871, 0.8594, 0.1497], ["O", 0.9516, 0.4319, 0.7926], ["O", 0.3644, 0.2677, 0.4539], ["O", 0.2674, 0.0074, 0.1054], ["O", 0.187, 0.5454, 0.727], ["O", 0.9134, 0.2173, 0.3918], ["O", 0.4792, 0.6047, 0.9644], ["O", 0.2214, 0.4643, 0.3246], ["O", 0.2235, 0.0089, 0.6404], ["O", 0.0234, 0.0682, 0.1449], ["O", 0.5195, 0.9018, 0.7695], ["Hf", 0.658, 0.3482, 0.0899], ["Be", 0.3394, 0.5096, 0.3966], ["O", 0.5679, 0.6959, 0.3757], ["Hf", 0.3595, 0.335, 0.9242], ["Hf", 0.9243, 0.2954, 0.914], ["Hf", 0.2057, 0.125, 0.8012], ["O", 0.4606, 0.7176, 0.1567], ["O", 0.0645, 0.001, 0.8007], ["Hf", 0.7915, 0.5554, 0.8407], ["Hf", 0.723, 0.0154, 0.4497], ["O", 0.4918, 0.9636, 0.254], ["O", 0.8665, 0.8573, 0.8978], ["O", 0.3915, 0.4602, 0.7976], ["O", 0.015, 0.8769, 0.6149], ["O", 0.0592, 0.3707, 0.5451], ["O", 0.6868, 0.4963, 0.4281], ["O", 0.6886, 0.9676, 0.098], ["O", 0.0074, 0.5429, 0.2934], ["O", 0.1148, 0.6699, 0.5267], ["Be", 0.455, 0.5767, 0.8249], ["Be", 0.7696, 0.4728, 0.5395], ["O", 0.9626, 0.3687, 0.0798], ["O", 0.4892, 0.9934, 0.9974], ["Hf", 0.9341, 0.2306, 0.5617], ["O", 0.1194, 0.1533, 0.4979], ["Be", 0.8892, 0.5738, 0.3613], ["O", 0.5159, 0.3228, 0.9946], ["Be", 0.1303, 0.9065, 0.6963], ["Be", 0.862, 0.7878, 0.022], ["Hf", 0.4389, 0.134, 0.3271], ["Be", 0.5517, 0.9652, 0.1174], ["O", 0.6433, 0.5318, 0.1383], ["O", 0.7535, 0.8621, 0.3412], ["O", 0.7331, 0.7164, 0.5319], ["O", 0.7647, 0.332, 0.2474], ["O", 0.9047, 0.6476, 0.7157], ["Be", 0.7289, 0.0672, 0.0066], ["Hf", 0.035, 0.5237, 0.6455], ["O", 0.7137, 0.4894, 0.688], ["Hf", 0.6353, 0.3263, 0.3906], ["Be", 0.2814, 0.4326, 0.7077], ["Hf", 0.4259, 0.8049, 0.3372]]}, "run_times": ["r²SCAN and HSE06 on the channel's crystal in our DFT code (8 atoms): 44 s on 16 vCPUs (Intel Xeon).", "melt, quench and vibrations of the glass with PET-MAD, 6 runs (120 atoms): 1,316 to 4,186 s each on 4 vCPUs (AMD EPYC, Intel Xeon).", "r²SCAN relaxation of the glass in our DFT code, 6 runs (120 atoms): 196 to 1,055 s each on 16 vCPUs (AMD EPYC, Intel Xeon).", "levels of the glass in our DFT code, once with HSE06 and twice with dielectric-dependent PBE0, 6 runs (120 atoms): 458 to 954 s each on 16 vCPUs (AMD EPYC, Intel Xeon).", "melt and quench of the insulator on the channel with PET-MAD, 10 runs (248 atoms): 829 to 1,494 s each on 16 vCPUs (AMD EPYC, Intel Xeon).", "r²SCAN relaxation of the stack in our DFT code, 10 runs (248 atoms): 217 to 675 s each on 16 vCPUs (AMD EPYC, Intel Xeon)."]}